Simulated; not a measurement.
{"step": "Mo(PF2)(PF3)3* → Mo(PF2)(PF3)2* + PF3*", "face": "Mo(110)", "about": "Part of a network of reactions for the thermal atomic layer deposition of Mo on itself. The slab was cut from the crystal at rev-vdW-DF2's lattice (a = 3.149 Å), and is 6.7 Å thick, with its lowest 50% of atoms held. In rev-vdW-DF2's tests of this slab with Cl, CO and an adatom, a finer k-mesh than the energies' moved an energy of adsorption by up to 0.03 eV (1.5%), a wider cell (where the site was the same) by 0.02 eV (0.8%), and more held layers by 0.02 eV (0.9%), where the percentages are of those energies' mean size. ", "method": "Plane-wave PAW DFT in our DFT code. rev-vdW-DF2 made the structures and vibrations, from starts that learned potentials proposed, and r²SCAN+rVV10, optB88-vdW and RPBE are single points on those structures. optB88-vdW is close kin to rev-vdW-DF2, so their agreement shows little, and RPBE has no dispersion, so it binds large fragments too weakly. A star marks what is adsorbed. Each fragment is alone in its cell on a clean face, where a film that grows is crowded and rough. Energies are electronic, with no zero-point energy unless they say so. The slab is Mo100, with its lowest 50 atoms held, in a cell of 1.75 nm² by 25 Å, with a dipole correction. Its k-mesh is 2×2 shifted for structures and 3×3 for energies, which are extrapolated from a Gaussian smearing of 0.2 eV. Each energy had a search for lower electronic states. rev-vdW-DF2's also tested for a magnet, and the other methods have spin only where it found one. Wavenumbers are with the slab held still, so by the reduced mass the stretch of a bond to one of its atoms is too low, by up to about half where that atom is much the lighter. Reactants and products are each at their lowest found, and apart, from runs that aren't among those timed here. Atoms count as bonded within 1.22 times the sum of their covalent radii plus 0.1 Å, and hollows of different stacking aren't told apart.", "search": "The learned potential PET-MAD began 36 scans and 80 guesses with the bonds half made, and refined the lowest, which it also tried at 24 other places. Another learned potential climbed from 32 copies of the lowest tops. A second search began from a low pose of Mo(PF2)(PF3)3* that DFT had relaxed, and DFT also tried pulling that apart. DFT tried 5 of the lowest paths, and a lower one may exist. Moves between sites and conformers are taken to be faster than the step. One calculator jumped between all these structures, which is the likely cause of any warning on its trajectory's energy.", "known_errors": ["Against 15 barriers of small molecules on Ru, Rh, Ir and NiAl, derived from measurements (three are those of functionals that match molecular beams, one of them RPBE), the mean absolute error was 0.41 eV (46% of the mean size) in rev-vdW-DF2, 0.50 (55%) in r²SCAN+rVV10, 0.35 (39%) in optB88-vdW and 0.16 (18%) in RPBE. On average rev-vdW-DF2 put the 7 from the gas 0.56 eV (77%) too low, the 5 splittings on the surface 0.29 eV (31%) too low and the 3 recombinations 0.28 eV (22%) too high. In rev-vdW-DF2, 29 differences between them of over 0.2 eV (0.87 on average) were 58% off, and 86% had the right sign. So rev-vdW-DF2 missed our pass mark (0.2 eV and 25%, with differences under 50% off and 85% right in sign). RPBE met it. Trends between faces are barely tested. No measured case had a halogen, a precursor or a large ligand, or was on Mo or a silicide.", "In all 26 whole reactions that were checked against tabulated enthalpies (of metal halides, carbonyls and RuO₄), all four methods put the way from the gaseous precursor to the film too far uphill, by a mean 1.6 to 1.9 eV a molecule (47% to 57% of the mean size). Their spread doesn't show this error, and how it's shared among the steps is unknown.", "A random 162 steps were searched again on PET-MAD alone, about three times as hard and from another seed. In rev-vdW-DF2 its top was over 0.1 eV lower (about 14% of a typical barrier) in 24, and that much higher in 11. Only 10 of the lower ones were converged saddles that lead to the products, and those were at most 0.5 eV lower.", "As a test of the program alone, VASP made r²SCAN+rVV10 single points on the same structures for 1099 steps of smaller fragments without spin. Its barriers differed from our DFT code's by a mean 0.004 eV (0.6% of their mean size), and by at most 0.03."], "top_above_the_reactants_eV": {"r²SCAN+rVV10": 0.28, "optB88-vdW": 0.24, "RPBE": 0.22}, "reaction_energy_eV": {"rev-vdW-DF2": -0.24, "r²SCAN+rVV10": -0.22, "optB88-vdW": -0.21, "RPBE": -0.33, "range": "0.12 eV, 48% of their mean size (0.03 eV without RPBE)", "signs": "agree"}, "rates": {"about": "By transition-state theory, at kT/h over the highest in free energy of the top and the two sides, with no tunnelling, diffusion or count of equivalent paths. Where two fragments meet, a constant is per site, and is to be multiplied by both coverages. The adsorbate's atoms vibrate harmonically on a rigid slab, with imaginary modes and those under 50 cm⁻¹ raised to that, which understates the entropy of what is loosely bound.", "°C": [200, 300, 400], "forward": {"rev-vdW-DF2_zero_point_change_to_the_top_eV": -0.04, "rev-vdW-DF2_prefactor_over_the_top_at_300_°C_per_s": "2.6e+13", "log10_rate_constant_per_s": {"rev-vdW-DF2": [11.3, 11.7, 12.0], "r²SCAN+rVV10": [10.8, 11.3, 11.6], "optB88-vdW": [11.2, 11.7, 12.0], "RPBE": [11.5, 11.9, 12.1], "range": [0.7, 0.6, 0.5], "range_without_RPBE": [0.5, 0.4, 0.4]}}, "backward": {"rev-vdW-DF2_zero_point_change_to_the_top_eV": 0.01, "rev-vdW-DF2_prefactor_over_the_top_at_300_°C_per_s": "3.6e+12", "log10_rate_constant_per_s": {"rev-vdW-DF2": [7.4, 8.3, 8.9], "r²SCAN+rVV10": [7.1, 8.1, 8.7], "optB88-vdW": [7.7, 8.6, 9.2], "RPBE": [6.6, 7.7, 8.4], "range": [1.1, 0.9, 0.8], "range_without_RPBE": [0.6, 0.5, 0.5]}}}, "in_rev-vdW-DF2": {"apart": {"Mo(PF2)(PF3)3*": "Mo to 4 Mo; P to 1 Mo; F to 1 Mo (×2); P to 3 Mo", "Mo(PF2)(PF3)2*": "Mo to 4 Mo; P to 1 Mo; F to 1 Mo; P to 4 Mo", "PF3*": "F to 1 Mo; P to 2 Mo"}, "along_the_path": {"top": {"eV_against_the_top_on_the_structures_mesh": 0.0, "parting_Mo1–F4_Å": 2.88, "bonded": "Mo to 4 Mo; P to 1 Mo; F to 1 Mo; P to 4 Mo"}, "after": {"eV_against_the_top_on_the_structures_mesh": -0.22, "parting_Mo1–F4_Å": 3.35, "bonded": "Mo to 4 Mo; P to 1 Mo (×2); F to 1 Mo (×3); P to 3 Mo"}}, "at_the_top": {"bonds_to_the_slab_Å": {"Mo1–Mo(s)": [2.44, 2.69, 3.01, 3.05], "P3–Mo(s)": [2.31], "F14–Mo(s)": [2.3], "P15–Mo(s)": [2.39, 2.58, 2.82, 3.12]}, "own_bonds_Å": {"F2–P3": 1.59, "P3–F4": 1.61, "P3–F5": 1.59, "Mo1–P7": 2.39, "F6–P7": 1.59, "P7–F8": 1.59, "P7–F9": 1.6, "Mo1–P11": 2.37, "F10–P11": 1.58, "P11–F12": 1.58, "P11–F13": 1.59, "Mo1–P15": 2.45, "F14–P15": 1.78, "P15–F16": 1.63}, "bader_charge_e": -1.27, "bader_charges_e": {"Mo1": 0.41, "F2": -0.81, "P3": 2.08, "F4": -0.82, "F5": -0.81, "F6": -0.79, "P7": 2.13, "F8": -0.82, "F9": -0.82, "F10": -0.79, "P11": 2.23, "F12": -0.81, "F13": -0.8, "F14": -0.75, "P15": 0.69, "F16": -0.8}, "work_function_eV": {"clean": 4.84, "with_it": 5.3}, "d_band_centre_of_the_bonded_atoms_when_clean_eV": -0.2, "largest_move_of_a_slab_atom_Å": 0.14, "wavenumbers_cm-1": "27i 10i 20 27 31 37 39 48 60 63 86 92 120 129 135 149 160 167 173 180 190 191 198 218 246 259 276 322 334 338 343 349 356 358 460 466 471 481 692 698 748 765 778 780 785 794 811 833", "structure_Å": "Mo1 0.00 0.00 2.07; F2 -3.94 -2.67 3.18; P3 -3.77 -1.30 2.39; F4 -2.50 -0.78 3.25; F5 -4.85 -0.47 3.21; F6 -0.72 1.99 4.69; P7 -0.79 2.01 3.11; F8 -0.08 3.42 2.92; F9 -2.30 2.51 3.03; F10 1.71 -0.22 4.98; P11 1.87 0.30 3.50; F12 3.29 -0.34 3.23; F13 2.39 1.76 3.84; F14 -0.38 -3.62 2.34; P15 0.76 -2.32 1.93; F16 1.68 -2.83 3.18; Mo(s) -1.05 -1.35 0.00; Mo(s) -1.92 1.24 0.05; Mo(s) 1.80 -1.30 0.04; Mo(s) 0.83 1.24 0.14; Mo(s) -3.74 -1.32 0.07; Mo(s) -0.10 -3.91 0.08; Mo(s) 2.66 -3.91 0.03"}}, "notes": ["Whatever has over nine atoms other than H is in a wider cell than the rest. Each energy is taken against its own cell's clean slab."], "run_times": ["a search for a fragment's poses with the learned potential PET-MAD (116 atoms): 1,725 s on 16 vCPUs (AMD EPYC).", "a search for a step's saddles with the learned potential PET-MAD, 2 runs (116 atoms): 3,575 to 4,798 s each on 16 vCPUs (AMD EPYC, Intel Xeon).", "rev-vdW-DF2 search for a saddle and its ends in our DFT code, with the learned potential PET-MAD choosing the steps, 4 runs (116 atoms): 557 to 9,456 s each on 16 vCPUs (AMD EPYC, Intel Xeon).", "rev-vdW-DF2 relaxation of a slab in our DFT code (100 atoms): 112 s on 16 vCPUs (AMD EPYC).", "rev-vdW-DF2 single point on a slab in our DFT code, with a search for lower electronic states, 2 runs (100 atoms): 64 to 610 s each on 16 vCPUs (AMD EPYC).", "r²SCAN+rVV10 single point on a slab in our DFT code, with a search for lower electronic states, 2 runs (100 to 116 atoms): 253 to 412 s each on 16 vCPUs (AMD EPYC, Intel Xeon).", "optB88-vdW single point on a slab in our DFT code, with a search for lower electronic states, 2 runs (100 to 116 atoms): 78 to 173 s each on 16 vCPUs (AMD EPYC, Intel Xeon).", "RPBE single point on a slab in our DFT code, with a search for lower electronic states, 2 runs (100 to 116 atoms): 63 to 87 s each on 16 vCPUs (AMD EPYC).", "searches for saddles and their ends with a learned potential, and not DFT (116 atoms): 33 s on one shared H100.", "rev-vdW-DF2 relaxation of a held top in our DFT code, with the learned potential PET-MAD choosing the steps (116 atoms): 208 s on 16 vCPUs (Intel Xeon).", "a run of our DFT code that needed more memory (116 atoms): 760 s on 16 vCPUs (Intel Xeon).", "rev-vdW-DF2 single point on a slab in our DFT code, with a search for lower electronic states (116 atoms): 418 s on 32 vCPUs (Intel Xeon).", "rev-vdW-DF2 force constants of an adsorbate by finite differences in our DFT code, 3 runs (116 atoms): 1,131 to 1,457 s each on 16 vCPUs (AMD EPYC, Intel Xeon)."]}